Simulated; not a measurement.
{"formula": "KZn2(BO3)Br2", "space_group": "R32", "property": "electronic permittivity and Born charges", "method": {"name": "HSE06 perturbation theory, with the ions held, on the structure from r²SCAN", "program": "dft", "known_error": "In our tests of HSE06 on 19 crystals without moments, the electronic permittivity was typically 2% from the measured one, and at worst 35% too low."}, "notes": ["Those differ slightly, which adds to the error of any difference between the runs, and can by itself fail a check.", "The indices and the reflectance, at normal incidence, hold well below the gap and above the vibrations, and the polarisability is by Clausius and Mossotti's relation. A single permittivity is a mean over directions, and the single index and the reflectance follow from the mean electronic permittivity. The principal indices are listed lowest first, and the birefringence is their spread.", "Tensors have x along a and y in the plane of a and b, and a Born tensor is that of the atom at its site's listed position, with a row for each direction of the field.", "The structure's stability wasn't tested in HSE06.", "The remaining notes are on the crystal's structure and ground state.", "The gap in r²SCAN is typically 20 to 30% too narrow, by our tests."], "caution": "Some of these results are doubtful; see the notes after them.", "values": {"electronic_permittivity": 2.49, "refractive_index": 1.58, "principal_refractive_indices": [1.565, 1.565, 1.601], "birefringence": 0.036, "reflectance_below_the_gap": 0.05, "electronic_polarisability_Å3_per_formula_unit": 16.0, "electronic_permittivity_tensor": [[2.45, 0, 0], [0, 2.45, 0], [0, 0, 2.56]], "born_charges_e": [{"site": "K", "mean": 1.15, "tensor": [[1.16, 0, 0], [0, 1.16, 0], [0, 0, 1.12]]}, {"site": "Zn", "mean": 2.05, "tensor": [[1.97, -0.02, 0], [0.02, 1.97, 0], [0, 0, 2.21]]}, {"site": "B", "mean": 2.11, "tensor": [[2.93, 0, 0], [0, 2.93, 0], [0, 0, 0.46]]}, {"site": "O", "mean": -1.8, "tensor": [[-2.67, 0, 0], [0, -1.66, -0.35], [0, -0.41, -1.09]]}, {"site": "Br", "mean": -0.97, "tensor": [[-0.77, 0, 0], [0, -0.77, 0], [0, 0, -1.37]]}]}, "structure": {"cell": {"a": 4.967, "c": 28.367}, "sites": [["K", "3a", 0, 0, 0], ["Zn", "6c", 0, 0, 0.1917], ["B", "3b", 0, 0, 0.5], ["O", "9e", 0.7234, 0, 0.5], ["Br", "6c", 0, 0, 0.2763]], "relaxed_in": "r²SCAN", "starting_structure": "a calculated one from the Open Quantum Materials Database"}, "ground_state": {"method": "r²SCAN", "program": "dft", "energy_above_hull_meV_per_atom": 0, "magnetic_order": "none"}, "notes_on_the_results": {"notes": ["The field's k-mesh was a little too coarse. So HSE06's response is corrected by two thirds of the change that r²SCAN shows from that mesh to a converged one, since HSE06's electronic permittivity changed by about that share in our tests. Uncorrected, the mean electronic permittivity is 2.48."]}, "run_times": {"this_property": ["HSE06 single point (9 atoms, 16 k-points): 12 s on 16 vCPUs (AMD EPYC).", "HSE06 DFPT permittivity and Born charges with their ground state (9 atoms, 16 k-points): 2.9 min on 16 vCPUs (AMD EPYC).", "r²SCAN DFPT permittivity and Born charges with their ground state (9 atoms, 16 k-points): 46 s on 4 vCPUs (AMD EPYC).", "r²SCAN DFPT permittivity and Born charges with their ground state (9 atoms, 49 k-points, further k-points of its own for the field's response): 3 s on one H100 GPU.", "Together these used 53 vCPU-minutes and 3 s of an H100."]}}